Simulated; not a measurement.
{"material": "amorphous InGaZnO₄", "defect": "Si in place of Ga", "method": "These results are calculated by density functional theory, in the hybrid HSE06 unless a key names another functional. The film is modelled by 6 periodic cells, with no surface, which were chosen from 8 for a low energy and a wide gap. First the learned potential PET-MAD-S 1.6 quenched them from the melt at about 60 K/ps, with springs to keep hot anions from pairing. r²SCAN then aged each by keeping whichever of over 100 local disturbances lowered it, and r²SCAN+rVV10 relaxed it to zero stress. Plain r²SCAN then relaxed its atoms once more. Each site is a random Ga atom of a cell. The film only relaxes about the defect, and isn't melted or annealed with it, so an impurity that was there during growth may be bonded otherwise. Our plane-wave PAW DFT code relaxed each charge at fixed volume and spin, first in r²SCAN (500 eV) from distorted starts and from the neighbouring charges' structures, and then in HSE06 (450 eV) from the best of those, at the k-point (¼, ¼, ¼), with Γ too for the band edges. Spin–orbit coupling and zero-point motion are left out. Charged cells have Kumagai and Oba's correction, and vertical levels that of Gake et al., both in our own code, with the film's dielectric constants from perturbation theory in r²SCAN, at Γ in one to three of its cells.", "known_error": "In our tests, mostly on vacancies, H and main-group guests in oxides and nitrides, a site's thermodynamic level in HSE06 moved by 0.05 eV in VASP at the same structures (root mean square), by 0.2 in a cell four times as large, and by 0.2 with 60% more starts, which moved a mean of six sites by 0.1. Most hardly moved, and a few by 1 eV or more. Those starts moved HSE06's vertical levels by 0.4 eV, and formation energies in both HSE06 and r²SCAN by 0.2, apart from two sites in Si₃N₄. Where we compared them, HSE06's gaps of such cells lay from about 1.5 eV under measured ones (SiO₂ and AlN) to about 1 over (Nb₂O₅), so whether a level near an edge is in a real film's gap isn't settled.", "check_against_measurements": "In HSE06, eleven vertical levels in amorphous oxides were 0.9 eV from measured absorption, photoemission and detrapping energies (root mean square), which misses our bar of 0.6, though an absorption also has the attraction that these leave out. The error in a change was 1.2 eV, against 2.1 for predicting none. HSE06's thermodynamic levels in two silicate glasses failed against redox potentials in melts: under 80% of pairs were in order, and changes were worse than predicting none. A melt compensates each charge and these cells don't, and the errors follow the defect's charge, by about 1 eV for each unit.", "definitions": "A level is the Fermi level at which two relaxed charges are equal in energy, whatever barrier lies between them. A vertical level keeps the atoms of its first charge, and has no attraction between electron and hole. Each method's edges are its own highest filled and lowest empty levels of the same cell with nothing added. They can be tail states, and they and the film's own traps can lie on the miscoordinated atoms that a fast quench leaves. U is the level at which a charge gains an electron less that at which it loses one. It is given only at sites where every carrier is on or beside the defect, and the spin on the Si changes in both steps with no bond between anions made or broken, so its mean needn't be the difference of the mean levels. A carrier counts as spread if under about half of it lies in a sphere of 15 atoms' volume. So small a cell can't hold a shallow, hydrogen-like state. A state with no unpaired electron is spin-restricted. Each method has its own state of each charge, which is the lowest that it found, except that one with a spread carrier has to be 0.7 eV lower to count, and one with a carrier trapped elsewhere 0.5 eV. Charges that weren't tried can be lower, as the film itself can trap further carriers. A bond is any contact within 0.45 Å of the covalent radii's sum that no third atom bridges at over 80°. Formation energies have the Fermi level at the method's own valence edge, and exchange atoms with Si and α-Ga. They leave out what the glass itself gained, where undoing the defect shows a gain. If the Si held all the change, its formal valence would be the charge plus 3. An atom's spin or share is that in its Voronoi cell.", "charges_tried": ["+1", "0", "−1"], "site": "1 of 6", "place_angstrom": [4.67, 2.75, 1.48], "bonds_of_the_Ga_that_was_there_in_r2scan": "O at 1.86, O at 1.88, O at 1.90, O at 1.95, O at 2.23 Å", "the_host_cells_atoms_by_number_of_bonds_in_r2scan": {"Ga": {"4": 6, "5": 8, "6": 1}, "In": {"5": 6, "6": 9}, "O": {"2": 1, "3": 20, "4": 38, "5": 1}, "Zn": {"4": 11, "5": 3, "6": 1}}, "structure_before_relaxing_made_from_the_r2scan_host": {"lattice_angstrom": [[10.942, -0.154, -0.306], [-0.154, 10.827, 0.158], [-0.302, 0.157, 10.75]], "positions_angstrom": {"Ga1": [3.92, 10.62, 8.98], "Ga2": [8.18, 0.43, 5.32], "Ga3": [5.01, 9.77, 6.33], "Ga4": [0.41, 10.18, 9.8], "Ga5": [4.98, 7.7, 8.51], "Ga6": [7.88, 6.59, 10.1], "Ga7": [2.89, 10.76, 1.01], "Ga8": [5.82, 5.01, 3.67], "Ga9": [0.45, 5.38, 10.34], "Ga10": [8.26, 3.6, 6.56], "Ga11": [8.92, 6.56, 2.73], "Ga12": [6.26, 7.88, 3.9], "Ga13": [7.44, 6.81, 6.64], "Ga14": [8.37, 9.06, 1.46], "In15": [-0.2, 1.94, 5.29], "In16": [5.55, 2.37, 5.08], "In17": [5.66, 10.84, 2.97], "In18": [5.35, 5.43, 0.11], "In19": [1.69, 7.91, 7.05], "In20": [1.86, 0.28, 6.72], "In21": [2.35, 1.67, 3.27], "In22": [3.07, 6.03, 2.58], "In23": [0.12, 4.09, 2.6], "In24": [2.75, 7.51, -0.29], "In25": [2.45, 4.02, 5.53], "In26": [0.57, 8.9, 2.4], "In27": [7.82, 9.44, 8.82], "In28": [8.68, 3.73, 10.2], "In29": [10.15, 1.23, 0.97], "O30": [9.84, 9.07, 9.24], "O31": [10.08, 5.34, 3.38], "O32": [4.79, 6.64, 4.02], "O33": [7.09, 9.92, 10.76], "O34": [3.82, 6.34, 9.24], "O35": [3.52, 3.52, 7.54], "O36": [9.29, 3.31, 8.1], "O37": [1.39, 9.42, 11.23], "O38": [9.79, 8.13, 3.26], "O39": [4.58, 4.26, 5.17], "O40": [9.6, 5.67, 9.81], "O41": [1.33, 4.12, 9.21], "O42": [6.87, 3.57, 4.03], "O43": [8.33, 0.29, 7.45], "O44": [0.33, 1.56, 7.42], "O45": [2.93, 1.9, 1.26], "O46": [1.66, 6.07, 0.93], "O47": [4.3, 7.04, 1.15], "O48": [4.81, 9.42, 4.46], "O49": [6.53, 3.07, 7.01], "O50": [3.78, 11.0, 7.17], "O51": [2.11, 4.25, 3.4], "O52": [8.77, 2.26, 5.42], "O53": [2.21, -0.34, 2.62], "O54": [9.93, 10.03, 1.48], "O55": [2.04, 1.89, 5.3], "O56": [8.43, 5.36, 6.09], "O57": [6.29, 0.52, 5.81], "O58": [7.02, 4.96, 10.36], "O59": [2.82, 0.84, 9.75], "O60": [5.72, 6.28, 7.21], "O61": [6.14, 7.41, 10.08], "O62": [4.22, 3.69, 10.53], "O63": [6.76, 8.94, 2.45], "O64": [2.45, 5.96, 6.43], "O65": [1.06, 6.87, 9.0], "O66": [7.18, 8.17, 5.47], "O67": [4.83, 4.52, 2.15], "O68": [5.95, 9.24, 7.88], "O69": [6.26, 1.79, 1.43], "O70": [7.18, 6.3, 3.23], "O71": [4.48, 1.68, 3.42], "O72": [1.47, 9.47, 5.53], "O73": [0.13, 1.08, 10.25], "O74": [8.47, 7.42, 11.72], "O75": [7.66, 0.65, 3.5], "O76": [-0.36, 7.47, 6.56], "O77": [9.75, 10.63, 5.23], "O78": [3.97, 8.96, 9.68], "O79": [1.44, 9.65, 8.36], "O80": [11.18, 1.84, 2.84], "O81": [5.44, 1.08, 9.13], "O82": [4.58, 10.18, 1.33], "O83": [0.31, 4.06, 5.92], "O84": [2.0, 7.68, 3.3], "O85": [8.15, 7.33, 8.29], "O86": [9.11, 3.06, 1.6], "O87": [3.84, 8.24, 6.88], "O88": [8.72, 1.49, -0.64], "O89": [0.32, 3.55, 0.58], "Zn90": [0.23, 3.51, 7.78], "Zn91": [1.79, 2.4, -0.31], "Zn92": [9.68, 1.3, 8.42], "Zn93": [5.19, 4.44, 7.19], "Zn94": [7.72, 2.47, 2.73], "Zn95": [6.65, 0.99, 10.67], "Zn96": [2.66, 5.19, 8.29], "Zn97": [6.65, 1.21, 7.69], "Zn98": [10.31, 8.85, 5.02], "Zn99": [5.57, 8.6, 0.63], "Zn100": [10.29, 5.62, 5.32], "Zn101": [4.0, 2.49, 9.1], "Zn102": [2.89, 9.17, 4.14], "Zn103": [4.2, 6.64, 5.83], "Zn104": [10.15, 7.34, 8.29], "Si105": [4.67, 2.75, 1.48]}}, "gap_in_hse06_ev": 2.77, "gap_in_r2scan_ev": 1.57, "levels": [{"charges": "+1/0", "above_valence_edge_in_hse06_ev": null, "below_conduction_edge_in_hse06_ev": null, "notes_on_hse06": ["Here there is no value, as a carrier is spread over the cell at charge 0."]}, {"charges": "0/−1", "above_valence_edge_in_hse06_ev": null, "below_conduction_edge_in_hse06_ev": null, "notes_on_hse06": ["Here there is no value, as a carrier is spread over the cell at charge 0 and −1."]}], "states_in_hse06": [{"charge": "+1", "unpaired_electrons": 0, "lowest_of_the_charges_tried_at_fermi_levels": "throughout the gap", "formation_energy_in_r2scan_ev": -4.1, "correction_included_in_hse06_ev": 0.09, "bonds_of_the_added_Si": "O at 1.63, O at 1.63, O at 1.65, O at 1.66 Å", "unpaired_electrons_tried_in_either_method": [0], "starts": {"HSE06": 1, "r²SCAN": 7}, "largest_force_ev_per_angstrom": 0.025, "relaxed_positions_of_atoms_that_moved_over_0.15_angstrom": {"Ga1": [3.7, 10.61, 8.99], "In19": [1.64, 8.02, 6.95], "O38": [9.62, 8.15, 3.15], "O45": [3.23, 2.2, 1.38], "O48": [4.91, 9.26, 4.53], "O59": [2.82, 0.92, 9.94], "O62": [4.36, 3.69, 10.46], "O65": [1.13, 6.95, 8.87], "O66": [7.51, 8.01, 5.33], "O67": [4.86, 4.33, 2.06], "O68": [6.06, 9.13, 7.77], "O69": [6.01, 1.94, 1.4], "O70": [7.12, 6.19, 3.13], "O71": [4.4, 1.26, 3.8], "O72": [1.63, 9.58, 5.51], "O79": [1.64, 9.81, 8.42], "O88": [8.64, 1.5, -0.51], "O89": [0.4, 3.47, 0.68], "Zn96": [2.55, 5.3, 8.25], "Zn98": [9.56, 8.67, 5.05], "Zn101": [4.09, 2.5, 8.97], "Si105": [4.71, 2.91, 1.21]}}, {"charge": "0", "unpaired_electrons": 1, "carriers": "some spread over the cell", "bonds_of_the_added_Si": "O at 1.63, O at 1.63, O at 1.65, O at 1.66 Å", "atoms_with_most_spin": [{"atom": "In26", "spin": 0.03, "from_the_added_atom_angstrom": 6.3, "bonds": "O at 2.05, O at 2.08, O at 2.23, O at 2.23, O at 2.34 Å"}], "unpaired_electrons_tried_in_either_method": [1], "starts": {"HSE06": 2, "r²SCAN": 11}, "largest_force_ev_per_angstrom": 0.017, "relaxed_positions_of_atoms_that_moved_over_0.15_angstrom": {"Ga1": [3.71, 10.61, 9.0], "In19": [1.64, 8.02, 6.95], "O38": [9.61, 8.15, 3.15], "O45": [3.24, 2.2, 1.37], "O48": [4.92, 9.26, 4.54], "O59": [2.82, 0.93, 9.94], "O62": [4.38, 3.69, 10.46], "O65": [1.14, 6.95, 8.88], "O66": [7.51, 8.02, 5.33], "O67": [4.87, 4.33, 2.07], "O68": [6.07, 9.13, 7.78], "O69": [6.02, 1.94, 1.41], "O70": [7.12, 6.19, 3.14], "O71": [4.41, 1.27, 3.8], "O72": [1.63, 9.58, 5.52], "O79": [1.64, 9.81, 8.42], "O88": [8.64, 1.5, -0.51], "Zn96": [2.56, 5.31, 8.25], "Zn98": [9.56, 8.67, 5.06], "Si105": [4.72, 2.92, 1.22]}}, {"charge": "−1", "unpaired_electrons": 0, "carriers": "some spread over the cell", "bonds_of_the_added_Si": "O at 1.63, O at 1.63, O at 1.65, O at 1.66 Å", "unpaired_electrons_tried_in_either_method": [0, 2], "starts": {"HSE06": 1, "r²SCAN": 19}, "largest_force_ev_per_angstrom": 0.042, "relaxed_positions_of_atoms_that_moved_over_0.15_angstrom": {"Ga1": [3.73, 10.61, 9.0], "In19": [1.63, 8.02, 6.95], "O38": [9.58, 8.14, 3.15], "O45": [3.24, 2.21, 1.36], "O48": [4.91, 9.27, 4.53], "O59": [2.82, 0.92, 9.93], "O62": [4.39, 3.69, 10.46], "O66": [7.5, 8.03, 5.33], "O67": [4.88, 4.33, 2.07], "O68": [6.06, 9.15, 7.78], "O69": [6.02, 1.94, 1.41], "O70": [7.12, 6.18, 3.14], "O71": [4.41, 1.29, 3.78], "O72": [1.62, 9.58, 5.52], "O79": [1.63, 9.79, 8.42], "Zn96": [2.56, 5.31, 8.24], "Zn98": [9.55, 8.67, 5.06], "Si105": [4.72, 2.92, 1.21]}}]}